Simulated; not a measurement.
{"formula": "ZrNF", "space_group": "P2_1/c", "property": "spin–orbit splittings at the band edges", "method": {"name": "r²SCAN with spin–orbit coupling", "program": "dft", "known_error": "In our tests on 11 semiconductors with no atom heavier than tellurium, r²SCAN's split-off energies were typically 5% under the measured ones (in Carrier and Wei, arXiv:cond-mat/0403409), while its gaps are usually too narrow, and its spin splittings have had only one test against measurement (Sakano et al., arXiv:1205.3005)."}, "notes": ["The bands, and so the gap, were made self-consistent with spin–orbit coupling, with no atom moved.", "The crystal has an inversion, which with time reversal keeps every level twofold, so no band's spins are split.", "Coordinates of k are in the reciprocal axes of the conventional cell.", "The remaining notes are on the crystal's structure and ground state.", "The gap in r²SCAN is typically 20 to 30% too narrow, by our tests."], "structure": {"cell": {"a": 5.376, "b": 5.323, "c": 5.395, "beta": 99.98}, "sites": [["Zr", "4e", 0.1796, 0.0214, 0.2848], ["N", "4e", 0.0374, 0.7473, 0.5092], ["F", "4e", 0.4508, 0.1708, 0.6591]], "relaxed_in": "r²SCAN", "starting_structure": "a calculated one from the Materials Project"}, "values": {"r²SCAN_gap_without_the_coupling_eV": 2.57, "r²SCAN_gap_with_the_coupling_eV": 2.57, "valence_top_at": "near k = (0, 0.42, 0)", "conduction_bottom_at": "Γ", "valence_spin_splitting_meV": 0, "valence_spin_splitting_coefficient_α_eV_Å": 0, "conduction_spin_splitting_meV": 0, "conduction_spin_splitting_coefficient_α_eV_Å": 0}, "ground_state": {"method": "r²SCAN", "program": "dft", "energy_above_hull_meV_per_atom": 0, "magnetic_order": "none"}, "notes_on_the_results": {"notes": ["Without the coupling, neither edge is a threefold level that lies clear of the other bands, so no split-off energy is given."]}, "run_times": {"this_property": ["r²SCAN+SOC single point with band energies (12 atoms, 72 k-points, with a search for the band edges over many further k-points): 9 s on 16 vCPUs (AMD EPYC)."]}}